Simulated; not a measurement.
{"material": "amorphous In₀.₇Si₀.₃O₁N₀.₄₃ on Ge", "family": "amorphous insulators on silicon, germanium and other cubic channels", "design": {"channel": "Ge", "host": "In", "guest": "Si", "share": 0.3, "nitrogen": 0.3}, "what": "one periodic stack of amorphous In₀.₇Si₀.₃O₁N₀.₄₃ and Ge(001), with two interfaces", "formula": "In42Ge88N30O70Si18", "method": "A stack is periodic, with two abrupt interfaces on Ge(001), and has no native oxide, interlayer, hydrogen or fixed charge. The insulator has just enough extra anions to take the electrons of the faces' cut bonds. The insulator was melted and quenched between the faces by the learned potential PET-MAD, with every mass set to 25 u, under restraints that keep the channel whole, its back bonds free of anions, the anions apart and the film unpolarised. Then r²SCAN relaxed it for up to about eight steps at one k-point, with the channel's inner planes held, and lined up the two sides by the potentials at their atoms. The insulator's edges are medians over 5 cells of the glass alone, which PET-MAD quenched and r²SCAN relaxed. They are from PBE0 with 1/ε∞ of exact exchange, in one snapshot of PET-MAD's zero-point and 300 K vibrations. The channel's edges are HSE06's at r²SCAN's lattice, with the valence edge raised as spin–orbit coupling raises r²SCAN's. The code is our DFT code, but for the channel's lattice and spin–orbit shift and the glass's ε∞, which are VASP's.", "check_against_measurements": {"summary": "This method failed its check, against internal photoemission from one group on 12 channels and photoemission from seven groups on silicon. Between channels, a change in the insulator's conduction edge over the channel's valence edge was 0.68 eV off (root mean square), where 0.5 was allowed and predicting no change gives 0.70. A change of insulator was 0.69 eV off for electrons, against 0.64, and 0.87 for holes, against 0.92. Without silica, both were about twice as far off as predicting no change. Against internal photoemission, the conduction edges of insulators other than silica lay 0.5 eV too low on silicon, on average, and 0.5 eV too high on germanium. Barriers for holes were 0.7 eV too high on average, and Al₂O₃'s and HfO₂'s on silicon 0.9 to 2.3 eV too high. Nine of the alloy channels weren't compared, SiGe among them. The channel's gap, which the barrier for electrons subtracts, is unchecked, as are the density, the permittivity and the bonds.", "properties": {}}, "caveats": ["The potential feels no long-range field, and it sets where the ions near the interface end up, and so the interface's dipole. Melting eight pairs again in r²SCAN moved their mean barriers by up to 0.7 eV, and the standard errors leave that out.", "A stack has a gap if r²SCAN gives it over 0.3 eV at its one k-point. The others are averaged in, and the mean is unsound if they are the majority.", "By our own rule, a cell is partly crystallised if its cations' strongest Bragg peak is over half a perfect crystal's. Glassy ones have 0.15 to 0.4 of it, and some lie between.", "The hybrid's gaps of these glasses can miss those of real films by about 2 eV either way. Silica's is 9.9 eV against a measured 8.9 (Afanas'ev and Stesmans, 2000)."], "this_stack": {"electron_barrier_ev": null, "hole_barrier_ev": null, "r2scan_gap_at_one_k_point_ev": 0.157}, "mean_of_all_stacks": {"electron_barrier_ev": null, "hole_barrier_ev": null, "percent_with_a_gap": 40.0}, "partly_crystallised": false, "strongest_bragg_peak_of_the_cations": 0.222, "mean_atom_of_the_channel_faces": {"bonds_to_insulator_anions": 2.312, "bonds_to_insulator_cations": 0.0, "bonds_along_the_face": 0.0, "share_with_under_four_bonds": 0.0}, "largest_force_left_ev_angstrom": 0.11, "quench_ps": 14.1, "structure_from_learned_potential": {"lattice_angstrom": [[11.361, 0.0, 0.0], [0.0, 11.361, 0.0], [0.0, 0.0, 33.015]], "sites_fractional": [["Ge", 0.044, 0.0136, 0.4391], ["Ge", 0.2433, 0.2343, 0.4313], ["Ge", 0.0009, 0.5399, 0.4254], ["Ge", 0.2651, 0.7399, 0.4325], ["Ge", 0.4585, 0.9725, 0.43], ["Ge", 0.7903, 0.2365, 0.4379], ["Ge", 0.5476, 0.5123, 0.4251], ["Ge", 0.6745, 0.7573, 0.4479], ["Ge", 0.1189, 0.3801, 0.3921], ["Ge", 0.3763, 0.1239, 0.3844], ["Ge", 0.1275, 0.864, 0.392], ["Ge", 0.3932, 0.6252, 0.3872], ["Ge", 0.659, 0.3644, 0.3887], ["Ge", 0.9032, 0.1191, 0.3904], ["Ge", 0.6215, 0.8846, 0.3891], ["Ge", 0.8616, 0.6639, 0.3898], ["Ge", 0.007, 0.2528, 0.345], ["Ge", 0.2454, 0.9964, 0.345], ["Ge", 0.0011, 0.7544, 0.344], ["Ge", 0.2536, 0.4988, 0.3474], ["Ge", 0.5083, 0.2547, 0.3464], ["Ge", 0.7595, 0.0047, 0.3473], ["Ge", 0.5056, 0.7552, 0.3437], ["Ge", 0.7612, 0.5075, 0.3451], ["Ge", 0.125, 0.125, 0.3011], ["Ge", 0.375, 0.375, 0.3011], ["Ge", 0.125, 0.625, 0.3011], ["Ge", 0.375, 0.875, 0.3011], ["Ge", 0.625, 0.125, 0.3011], ["Ge", 0.875, 0.375, 0.3011], ["Ge", 0.625, 0.625, 0.3011], ["Ge", 0.875, 0.875, 0.3011], ["Ge", 0.0, 0.0, 0.2581], ["Ge", 0.25, 0.25, 0.2581], ["Ge", 0.0, 0.5, 0.2581], ["Ge", 0.25, 0.75, 0.2581], ["Ge", 0.5, 0.0, 0.2581], ["Ge", 0.75, 0.25, 0.2581], ["Ge", 0.5, 0.5, 0.2581], ["Ge", 0.75, 0.75, 0.2581], ["Ge", 0.125, 0.375, 0.2151], ["Ge", 0.375, 0.125, 0.2151], ["Ge", 0.125, 0.875, 0.2151], ["Ge", 0.375, 0.625, 0.2151], ["Ge", 0.625, 0.375, 0.2151], ["Ge", 0.875, 0.125, 0.2151], ["Ge", 0.625, 0.875, 0.2151], ["Ge", 0.875, 0.625, 0.2151], ["Ge", 0.0, 0.25, 0.1721], ["Ge", 0.25, 0.0, 0.1721], ["Ge", 0.0, 0.75, 0.1721], ["Ge", 0.25, 0.5, 0.1721], ["Ge", 0.5, 0.25, 0.1721], ["Ge", 0.75, 0.0, 0.1721], ["Ge", 0.5, 0.75, 0.1721], ["Ge", 0.75, 0.5, 0.1721], ["Ge", 0.125, 0.125, 0.129], ["Ge", 0.375, 0.375, 0.129], ["Ge", 0.125, 0.625, 0.129], ["Ge", 0.375, 0.875, 0.129], ["Ge", 0.625, 0.125, 0.129], ["Ge", 0.875, 0.375, 0.129], ["Ge", 0.625, 0.625, 0.129], ["Ge", 0.875, 0.875, 0.129], ["Ge", 0.0005, 0.9982, 0.0835], ["Ge", 0.2562, 0.2452, 0.0824], ["Ge", 0.0026, 0.4974, 0.0832], ["Ge", 0.2474, 0.7574, 0.0852], ["Ge", 0.5012, 0.0003, 0.0829], ["Ge", 0.7499, 0.2486, 0.0836], ["Ge", 0.5006, 0.4965, 0.0853], ["Ge", 0.7577, 0.7438, 0.0864], ["Ge", 0.1171, 0.3587, 0.0376], ["Ge", 0.376, 0.1196, 0.0352], ["Ge", 0.1389, 0.8913, 0.0385], ["Ge", 0.375, 0.6304, 0.0447], ["Ge", 0.6343, 0.3835, 0.0409], ["Ge", 0.8662, 0.1121, 0.0379], ["Ge", 0.638, 0.8705, 0.0438], ["Ge", 0.8805, 0.6254, 0.0404], ["Ge", 0.9994, 0.2242, 0.9957], ["Ge", 0.2313, 0.0287, 0.9785], ["Ge", 0.0155, 0.7553, 0.9992], ["Ge", 0.2423, 0.5688, 0.9892], ["Ge", 0.5175, 0.2506, 0.9972], ["Ge", 0.7764, 0.9542, 0.9925], ["Ge", 0.5188, 0.7417, 0.0028], ["Ge", 0.7401, 0.5221, 0.9893], ["In", 0.2543, 0.0943, 0.7654], ["In", 0.4007, 0.9675, 0.5919], ["In", 0.1048, 0.6302, 0.8386], ["O", 0.9353, 0.5288, 0.4752], ["In", 0.3606, 0.4968, 0.8568], ["N", 0.9748, 0.963, 0.4884], ["N", 0.3789, 0.7762, 0.5847], ["O", 0.9156, 0.0796, 0.805], ["O", 0.9597, 0.6064, 0.8048], ["In", 0.1278, 0.6083, 0.5044], ["O", 0.5445, 0.7962, 0.4738], ["O", 0.3469, 0.5849, 0.9475], ["Si", 0.8775, 0.5009, 0.789], ["O", 0.5304, 0.2458, 0.6427], ["In", 0.5032, 0.9905, 0.9357], ["O", 0.4313, 0.855, 0.8899], ["N", 0.9433, 0.4321, 0.7474], ["O", 0.8629, 0.1162, 0.9044], ["In", 0.7833, 0.9583, 0.8796], ["In", 0.2898, 0.7586, 0.9265], ["N", 0.6896, 0.2635, 0.8676], ["Si", 0.7804, 0.7353, 0.6621], ["In", 0.7522, 0.5971, 0.5169], ["O", 0.513, 0.2432, 0.7402], ["O", 0.8505, 0.5749, 0.9486], ["In", 0.554, 0.7187, 0.6019], ["O", 0.3197, 0.9419, 0.7406], ["O", 0.3235, 0.2707, 0.4818], ["Si", 0.5793, 0.1099, 0.6498], ["In", 0.8505, 0.1685, 0.6255], ["N", 0.265, 0.6674, 0.8666], ["O", 0.5696, 0.0215, 0.7613], ["In", 0.5796, 0.2231, 0.5715], ["O", 0.6525, 0.3932, 0.574], ["O", 0.4956, 0.5147, 0.6151], ["O", 0.5844, 0.6736, 0.7318], ["Si", 0.2877, 0.5822, 0.6949], ["O", 0.1401, 0.8001, 0.8068], ["Si", 0.6959, 0.9917, 0.5707], ["In", 0.8657, 0.2277, 0.8429], ["N", 0.2185, 0.0229, 0.5596], ["In", 0.4447, 0.5971, 0.7667], ["In", 0.9887, 0.5969, 0.7049], ["O", 0.8308, 0.9649, 0.7368], ["O", 0.7325, 0.2108, 0.7593], ["In", 0.3213, 0.143, 0.8703], ["O", 0.4995, 0.113, 0.8862], ["In", 0.556, 0.7346, 0.8606], ["O", 0.6718, 0.0375, 0.8399], ["N", 0.4769, 0.4355, 0.7995], ["Si", 0.0627, 0.161, 0.6918], ["O", 0.8338, 0.9568, 0.5664], ["O", 0.9587, 0.7801, 0.4375], ["Si", 0.1289, 0.3666, 0.8582], ["In", 0.0085, 0.9945, 0.9317], ["O", 0.7475, 0.5558, 0.7747], ["Si", 0.5363, 0.4804, 0.5688], ["O", 0.974, 0.5306, 0.6392], ["In", 0.0152, 0.4914, 0.9465], ["N", 0.4671, 0.7591, 0.8044], ["Si", 0.5966, 0.1219, 0.4881], ["In", 0.7978, 0.4738, 0.6159], ["N", 0.5774, 0.6116, 0.5456], ["O", 0.5958, 0.8892, 0.5759], ["O", 0.0063, 0.256, 0.6605], ["O", 0.68, 0.1222, 0.4478], ["In", 0.2607, 0.29, 0.9466], ["O", 0.3328, 0.8868, 0.4408], ["N", 0.9025, 0.8565, 0.9674], ["O", 0.7256, 0.7817, 0.8785], ["O", 0.8928, 0.7698, 0.6337], ["O", 0.2142, 0.6005, 0.5715], ["N", 0.2647, 0.3262, 0.8807], ["O", 0.6988, 0.6521, 0.6319], ["Si", 0.7708, 0.9821, 0.6916], ["In", 0.4893, 0.864, 0.7521], ["O", 0.782, 0.3263, 0.6526], ["Si", 0.9307, 0.8131, 0.4836], ["Si", 0.2519, 0.7047, 0.6046], ["O", 0.5572, 0.2637, 0.4954], ["O", 0.1628, 0.1176, 0.4589], ["In", 0.1379, 0.156, 0.597], ["O", 0.922, 0.3198, 0.9595], ["In", 0.5198, 0.5058, 0.9392], ["O", 0.691, 0.9387, 0.9427], ["N", 0.6756, 0.0888, 0.5301], ["O", 0.3085, 0.2689, 0.7789], ["O", 0.6829, 0.4147, 0.9507], ["O", 0.662, 0.5948, 0.4553], ["O", 0.787, 0.7722, 0.49], ["In", 0.7491, 0.2487, 0.9332], ["N", 0.8739, 0.5259, 0.5597], ["Si", 0.596, 0.1516, 0.852], ["N", 0.3132, 0.6813, 0.7322], ["N", 0.1166, 0.6582, 0.9663], ["N", 0.0092, 0.7454, 0.5233], ["N", 0.4731, 0.0434, 0.4788], ["O", 0.1674, 0.4455, 0.8165], ["In", 0.0328, 0.8842, 0.6537], ["N", 0.1081, 0.1386, 0.9631], ["N", 0.1253, 0.7925, 0.605], ["N", 0.157, 0.5018, 0.7031], ["O", 0.1864, 0.9156, 0.9396], ["In", 0.8112, 0.3266, 0.7172], ["N", 0.6789, 0.0965, 0.6098], ["O", 0.1121, 0.0556, 0.6617], ["O", 0.3936, 0.4851, 0.6998], ["O", 0.9605, 0.1846, 0.5743], ["O", 0.8296, 0.4102, 0.8241], ["In", 0.1382, 0.3826, 0.7546], ["O", 0.9669, 0.9152, 0.8753], ["Si", 0.7004, 0.5909, 0.7288], ["O", 0.7127, 0.858, 0.6756], ["O", 0.9488, 0.1533, 0.7238], ["N", 0.2198, 0.3114, 0.6126], ["In", 0.9837, 0.6641, 0.5885], ["O", 0.8801, 0.0117, 0.6606], ["O", 0.6641, 0.46, 0.7085], ["In", 0.5263, 0.4094, 0.6685], ["In", 0.0687, 0.9684, 0.8271], ["In", 0.1869, 0.8113, 0.7444], ["In", 0.4426, 0.722, 0.5182], ["Si", 0.9332, 0.0468, 0.7572], ["In", 0.6421, 0.431, 0.8395], ["In", 0.1125, 0.4087, 0.649], ["O", 0.0657, 0.4711, 0.8851], ["Si", 0.4499, 0.2943, 0.7823], ["In", 0.3183, 0.0904, 0.5097], ["N", 0.5374, 0.5489, 0.8765], ["N", 0.4306, 0.4023, 0.5432], ["In", 0.7666, 0.7389, 0.9383], ["O", 0.0675, 0.9892, 0.7588], ["N", 0.1708, 0.4198, 0.9846], ["O", 0.3334, 0.1013, 0.939], ["N", 0.8125, 0.6523, 0.7026], ["O", 0.4288, 0.1278, 0.5614], ["O", 0.5024, 0.2057, 0.818], ["In", 0.3177, 0.8359, 0.8347], ["O", 0.4735, 0.0156, 0.6467], ["N", 0.6249, 0.6437, 0.9717], ["O", 0.2825, 0.7075, 0.4882], ["N", 0.2497, 0.0227, 0.8287], ["O", 0.1292, 0.4296, 0.5195], ["Si", 0.6194, 0.1392, 0.741], ["O", 0.047, 0.2563, 0.8466], ["O", 0.1653, 0.2126, 0.7214], ["O", 0.278, 0.6405, 0.6484], ["O", 0.4522, 0.4572, 0.4639], ["Si", 0.4416, 0.3495, 0.4951], ["In", 0.8729, 0.0953, 0.5217], ["In", 0.1015, 0.8902, 0.5461], ["N", 0.6662, 0.0946, 0.6925], ["In", 0.9486, 0.3884, 0.5182], ["O", 0.4333, 0.8379, 0.9694], ["O", 0.1416, 0.6029, 0.4406], ["N", 0.87, 0.2532, 0.4858], ["In", 0.2578, 0.4168, 0.5648], ["O", 0.6077, 0.1569, 0.965], ["O", 0.0589, 0.774, 0.7026], ["O", 0.4359, 0.3458, 0.9617]]}, "structure_after_r2scan": {"lattice_angstrom": [[11.361, 0.0, 0.0], [0.0, 11.361, 0.0], [0.0, 0.0, 33.015]], "sites_fractional": [["Ge", 0.0325, 0.0205, 0.4381], ["Ge", 0.2303, 0.2405, 0.4302], ["Ge", 0.9918, 0.5566, 0.4225], ["Ge", 0.255, 0.7471, 0.4321], ["Ge", 0.4467, 0.9816, 0.4291], ["Ge", 0.7785, 0.2455, 0.436], ["Ge", 0.5374, 0.5209, 0.425], ["Ge", 0.6607, 0.7685, 0.4491], ["Ge", 0.1079, 0.3876, 0.3915], ["Ge", 0.3639, 0.1297, 0.3837], ["Ge", 0.1147, 0.8657, 0.3936], ["Ge", 0.3852, 0.6322, 0.3875], ["Ge", 0.6499, 0.3722, 0.389], ["Ge", 0.895, 0.1272, 0.3901], ["Ge", 0.6109, 0.8905, 0.3895], ["Ge", 0.8422, 0.6646, 0.3857], ["Ge", 0.0058, 0.2532, 0.3439], ["Ge", 0.2391, 0.9931, 0.3448], ["Ge", 0.9965, 0.751, 0.3436], ["Ge", 0.252, 0.4988, 0.3469], ["Ge", 0.505, 0.2537, 0.346], ["Ge", 0.7571, 0.0039, 0.3473], ["Ge", 0.5043, 0.755, 0.3434], ["Ge", 0.7596, 0.5058, 0.3433], ["Ge", 0.125, 0.125, 0.3011], ["Ge", 0.375, 0.375, 0.3011], ["Ge", 0.125, 0.625, 0.3011], ["Ge", 0.375, 0.875, 0.3011], ["Ge", 0.625, 0.125, 0.3011], ["Ge", 0.875, 0.375, 0.3011], ["Ge", 0.625, 0.625, 0.3011], ["Ge", 0.875, 0.875, 0.3011], ["Ge", 0.0, 0.0, 0.2581], ["Ge", 0.25, 0.25, 0.2581], ["Ge", 0.0, 0.5, 0.2581], ["Ge", 0.25, 0.75, 0.2581], ["Ge", 0.5, 0.0, 0.2581], ["Ge", 0.75, 0.25, 0.2581], ["Ge", 0.5, 0.5, 0.2581], ["Ge", 0.75, 0.75, 0.2581], ["Ge", 0.125, 0.375, 0.2151], ["Ge", 0.375, 0.125, 0.2151], ["Ge", 0.125, 0.875, 0.2151], ["Ge", 0.375, 0.625, 0.2151], ["Ge", 0.625, 0.375, 0.2151], ["Ge", 0.875, 0.125, 0.2151], ["Ge", 0.625, 0.875, 0.2151], ["Ge", 0.875, 0.625, 0.2151], ["Ge", 0.0, 0.25, 0.1721], ["Ge", 0.25, 0.0, 0.1721], ["Ge", 0.0, 0.75, 0.1721], ["Ge", 0.25, 0.5, 0.1721], ["Ge", 0.5, 0.25, 0.1721], ["Ge", 0.75, 0.0, 0.1721], ["Ge", 0.5, 0.75, 0.1721], ["Ge", 0.75, 0.5, 0.1721], ["Ge", 0.125, 0.125, 0.129], ["Ge", 0.375, 0.375, 0.129], ["Ge", 0.125, 0.625, 0.129], ["Ge", 0.375, 0.875, 0.129], ["Ge", 0.625, 0.125, 0.129], ["Ge", 0.875, 0.375, 0.129], ["Ge", 0.625, 0.625, 0.129], ["Ge", 0.875, 0.875, 0.129], ["Ge", 0.997, 0.9998, 0.0844], ["Ge", 0.2522, 0.2481, 0.0832], ["Ge", 0.9993, 0.4992, 0.0842], ["Ge", 0.2442, 0.76, 0.0863], ["Ge", 0.4978, 0.0027, 0.0841], ["Ge", 0.7462, 0.2495, 0.0843], ["Ge", 0.4976, 0.4974, 0.086], ["Ge", 0.7547, 0.7448, 0.0873], ["Ge", 0.1079, 0.3574, 0.04], ["Ge", 0.3695, 0.12, 0.0367], ["Ge", 0.1293, 0.8889, 0.0397], ["Ge", 0.3655, 0.6276, 0.0463], ["Ge", 0.6263, 0.3804, 0.0415], ["Ge", 0.8566, 0.1092, 0.0392], ["Ge", 0.6269, 0.8663, 0.0459], ["Ge", 0.8717, 0.6219, 0.0414], ["Ge", 0.9889, 0.2244, 0.9985], ["Ge", 0.2192, 0.026, 0.9822], ["Ge", 0.0025, 0.7536, 0.0027], ["Ge", 0.2298, 0.5672, 0.9917], ["Ge", 0.5063, 0.2491, 0.9988], ["Ge", 0.7634, 0.9489, 0.9953], ["Ge", 0.5065, 0.7392, 0.005], ["Ge", 0.7288, 0.5185, 0.9909], ["In", 0.2408, 0.0949, 0.7681], ["In", 0.3846, 0.9801, 0.5928], ["In", 0.0848, 0.6298, 0.8403], ["O", 0.9347, 0.5393, 0.4735], ["In", 0.3399, 0.4964, 0.8591], ["N", 0.9606, 0.9711, 0.4874], ["N", 0.3611, 0.7888, 0.5874], ["O", 0.8951, 0.0785, 0.8049], ["O", 0.9379, 0.6113, 0.8065], ["In", 0.1063, 0.6167, 0.5005], ["O", 0.5391, 0.8083, 0.4786], ["O", 0.334, 0.5852, 0.9503], ["Si", 0.8539, 0.5109, 0.7886], ["O", 0.5179, 0.2565, 0.6444], ["In", 0.4878, 0.9889, 0.9376], ["O", 0.4159, 0.8546, 0.8923], ["N", 0.9216, 0.4388, 0.7481], ["O", 0.8426, 0.0989, 0.9191], ["In", 0.7688, 0.9585, 0.8842], ["In", 0.2736, 0.7574, 0.9286], ["N", 0.6806, 0.2612, 0.8694], ["Si", 0.7617, 0.7418, 0.6612], ["In", 0.7299, 0.6119, 0.5181], ["O", 0.5018, 0.2475, 0.742], ["O", 0.8376, 0.5727, 0.9506], ["In", 0.5361, 0.7319, 0.6019], ["O", 0.3082, 0.9386, 0.7464], ["O", 0.3106, 0.2786, 0.4806], ["Si", 0.5651, 0.1206, 0.6506], ["In", 0.8404, 0.1722, 0.624], ["N", 0.2455, 0.6666, 0.8691], ["O", 0.5605, 0.0264, 0.7637], ["In", 0.5636, 0.233, 0.5711], ["O", 0.6337, 0.404, 0.5761], ["O", 0.4693, 0.5228, 0.6146], ["O", 0.5616, 0.6799, 0.7312], ["Si", 0.2632, 0.5848, 0.6972], ["O", 0.1215, 0.7995, 0.8095], ["Si", 0.681, 0.004, 0.5708], ["In", 0.8381, 0.2365, 0.8324], ["N", 0.2049, 0.0326, 0.5584], ["In", 0.4256, 0.5993, 0.7683], ["In", 0.968, 0.5984, 0.7039], ["O", 0.8143, 0.9667, 0.7361], ["O", 0.7207, 0.2168, 0.7619], ["In", 0.3019, 0.1407, 0.8733], ["O", 0.4831, 0.1141, 0.8878], ["In", 0.5406, 0.7339, 0.8633], ["O", 0.6584, 0.0357, 0.8436], ["N", 0.4615, 0.438, 0.8015], ["Si", 0.0535, 0.1534, 0.695], ["O", 0.8193, 0.9709, 0.567], ["O", 0.9728, 0.7752, 0.442], ["Si", 0.1057, 0.365, 0.8599], ["In", 0.9956, 0.9926, 0.9355], ["O", 0.727, 0.5679, 0.7735], ["Si", 0.5173, 0.4905, 0.5691], ["O", 0.9581, 0.5345, 0.6383], ["In", 0.0032, 0.491, 0.949], ["N", 0.4522, 0.7585, 0.807], ["Si", 0.585, 0.1324, 0.4873], ["In", 0.7821, 0.4798, 0.615], ["N", 0.5577, 0.6228, 0.5469], ["O", 0.5802, 0.9023, 0.5766], ["O", 0.0101, 0.2353, 0.6571], ["O", 0.6713, 0.1298, 0.448], ["In", 0.2445, 0.2869, 0.9492], ["O", 0.3262, 0.8915, 0.4433], ["N", 0.8892, 0.8525, 0.9712], ["O", 0.7099, 0.7812, 0.8816], ["O", 0.8755, 0.7735, 0.6336], ["O", 0.1976, 0.611, 0.5755], ["N", 0.2407, 0.3229, 0.8833], ["O", 0.6771, 0.6596, 0.6319], ["Si", 0.7551, 0.9883, 0.691], ["In", 0.4806, 0.8681, 0.7563], ["O", 0.7851, 0.332, 0.6528], ["Si", 0.9249, 0.8195, 0.4843], ["Si", 0.2358, 0.7157, 0.6078], ["O", 0.5451, 0.2744, 0.4942], ["O", 0.1532, 0.1221, 0.458], ["In", 0.124, 0.1772, 0.5889], ["O", 0.912, 0.3205, 0.963], ["In", 0.506, 0.5036, 0.942], ["O", 0.6731, 0.9297, 0.9477], ["N", 0.6613, 0.1016, 0.5303], ["O", 0.2987, 0.266, 0.7824], ["O", 0.67, 0.4108, 0.9523], ["O", 0.648, 0.6051, 0.4562], ["O", 0.7802, 0.7789, 0.4888], ["In", 0.7402, 0.2471, 0.9346], ["N", 0.8544, 0.5359, 0.5584], ["Si", 0.5828, 0.1511, 0.8545], ["N", 0.2794, 0.6719, 0.7382], ["N", 0.1044, 0.6576, 0.9697], ["N", 0.9967, 0.7538, 0.5259], ["N", 0.4627, 0.0542, 0.4777], ["O", 0.1457, 0.4435, 0.8181], ["In", 0.016, 0.8843, 0.6561], ["N", 0.0989, 0.1385, 0.967], ["N", 0.1091, 0.8018, 0.6072], ["N", 0.1349, 0.4993, 0.7024], ["O", 0.1713, 0.914, 0.9435], ["In", 0.7914, 0.3332, 0.7171], ["N", 0.6635, 0.1081, 0.6103], ["O", 0.1049, 0.0326, 0.6772], ["O", 0.3735, 0.492, 0.7016], ["O", 0.9441, 0.1983, 0.5712], ["O", 0.8025, 0.4192, 0.8229], ["In", 0.116, 0.3873, 0.7555], ["O", 0.9517, 0.9178, 0.8784], ["Si", 0.6793, 0.5985, 0.7277], ["O", 0.695, 0.8653, 0.675], ["O", 0.9344, 0.1561, 0.7254], ["N", 0.2086, 0.3223, 0.6111], ["In", 0.972, 0.6691, 0.5878], ["O", 0.8639, 0.0175, 0.6601], ["O", 0.6443, 0.4666, 0.7077], ["In", 0.502, 0.4212, 0.6679], ["In", 0.0504, 0.9671, 0.8293], ["In", 0.1659, 0.8151, 0.7466], ["In", 0.4242, 0.7348, 0.5183], ["Si", 0.9171, 0.0457, 0.7574], ["In", 0.6199, 0.4302, 0.8431], ["In", 0.0925, 0.4062, 0.6486], ["O", 0.0457, 0.4711, 0.8871], ["Si", 0.4381, 0.2959, 0.7844], ["In", 0.3076, 0.0954, 0.5079], ["N", 0.5174, 0.5478, 0.8796], ["N", 0.4167, 0.4091, 0.5424], ["In", 0.7523, 0.7362, 0.9409], ["O", 0.0487, 0.9854, 0.7616], ["N", 0.1592, 0.4192, 0.9874], ["O", 0.3216, 0.0965, 0.9426], ["N", 0.7923, 0.6582, 0.7017], ["O", 0.4129, 0.1382, 0.5615], ["O", 0.497, 0.2092, 0.8194], ["In", 0.2998, 0.834, 0.8366], ["O", 0.4587, 0.0272, 0.6476], ["N", 0.6123, 0.6398, 0.9746], ["O", 0.2649, 0.7154, 0.4887], ["N", 0.2316, 0.0217, 0.8314], ["O", 0.1105, 0.4424, 0.5219], ["Si", 0.6074, 0.1441, 0.7427], ["O", 0.0176, 0.2594, 0.8476], ["O", 0.1487, 0.2165, 0.7256], ["O", 0.2603, 0.6544, 0.6525], ["O", 0.44, 0.4668, 0.4634], ["Si", 0.428, 0.358, 0.494], ["In", 0.858, 0.1039, 0.5193], ["In", 0.0893, 0.897, 0.5483], ["N", 0.6526, 0.1026, 0.6937], ["In", 0.9306, 0.3996, 0.5164], ["O", 0.4212, 0.8348, 0.972], ["O", 0.1403, 0.6026, 0.4377], ["N", 0.8576, 0.2624, 0.4841], ["In", 0.2452, 0.4346, 0.5643], ["O", 0.594, 0.1559, 0.9663], ["O", 0.0381, 0.7714, 0.705], ["O", 0.4206, 0.3441, 0.9644]]}, "definitions": "The barrier for holes is the channel's valence edge less the insulator's, and that for electrons is the insulator's conduction edge less the channel's. By our own rule, the glass's valence edge passes over one filled level for every 20 anions, which in oxides usually puts it 0.2 to 0.7 eV under the highest, and with nitrogen can put it further. Its conduction edge passes over up to as many empty levels that are spread over fewer than ten atoms.", "notes_on_the_results": {"why_null": "Most of this design's stacks have no gap, so charge can cross their interfaces and pin the line-up. The mean barriers are left null, as are those of each stack with no gap."}, "run_times": ["r²SCAN and HSE06 on the channel's crystal in our DFT code (8 atoms): 44 s on 16 vCPUs (Intel Xeon).", "melt, quench and vibrations of the glass with PET-MAD, 6 runs (122 atoms): 1,439 to 3,955 s each on 4 vCPUs (AMD EPYC, Intel Xeon).", "r²SCAN relaxation of the glass in our DFT code, 6 runs (122 atoms): 338 to 1,231 s each on 16 vCPUs (Intel Xeon).", "levels of the glass in our DFT code, once with HSE06 and twice with dielectric-dependent PBE0, 5 runs (122 atoms): 363 to 895 s each on 16 vCPUs (AMD EPYC, Intel Xeon).", "melt and quench of the insulator on the channel with PET-MAD, 10 runs (248 atoms): 619 to 1,505 s each on 16 vCPUs (AMD EPYC, Intel Xeon).", "r²SCAN relaxation of the stack in our DFT code, 10 runs (248 atoms): 288 to 809 s each on 16 vCPUs (AMD EPYC, Intel Xeon)."]}